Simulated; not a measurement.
{"formula": "ZrRhGa", "space_group": "Pnma", "property": "Bader charges", "method": {"name": "r²SCAN, with Bader's analysis of the density", "program": "our DFT code", "known_error": "In our tests on over 100 crystals, our DFT code's and VASP's mean charges of an element differed by 0.01 e in the median, and by about 0.3 e at most, in perchlorates, where our DFT code's match a calculation with all the electrons."}, "notes": ["A Bader charge is not an oxidation state: in a salt it's usually smaller, and in an alloy it also counts how the atoms share the space.", "Our own script averages the atoms' charges, and gives any maximum of the density on a bond between two like atoms of a non-metal or metalloid to those atoms.", "Electrons between the atoms, as in an electride, count as an atom's unless the density has a maximum there."], "values": {"mean_charges_e": {"Zr": 1.62, "Rh": -1.36, "Ga": -0.26}, "mean_basin_volumes_Å3": {"Zr": 14.5, "Rh": 20.9, "Ga": 15.5}}, "structure": {"cell": {"a": 6.59, "b": 4.22, "c": 7.324}, "sites": [["Zr", "4c", 0.003, 0.25, 0.2004], ["Rh", "4c", 0.3389, 0.25, 0.936], ["Ga", "4c", 0.2193, 0.25, 0.6083]], "relaxed_in": "r²SCAN", "starting_structure": "a calculated one from the Alexandria database"}, "ground_state": {"method": "r²SCAN", "program": "our DFT code", "energy_above_hull_meV_per_atom": 26, "magnetic_order": "none"}, "notes_on_the_results": {"notes": ["The remaining notes are on the crystal's structure and ground state.", "The crystal lies 26 meV per atom above another structure of this formula, one from the Materials Project in space group P-62m."]}, "run_times": {"this_property": ["Our DFT code, r²SCAN single point with Bader charges (12 atoms, 450 k-points): 24 s on 16 vCPUs (Intel Xeon)."]}}